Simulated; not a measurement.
{"formula": "TiPd4Zn2Sn", "space_group": "P4/mmm", "property": "orbital make-up of the electronic states", "method": {"name": "r²SCAN, with Löwdin's projections of the states", "program": "our DFT code", "known_error": "In our tests on 61 crystals, our DFT code and VASP agreed within 0.05 eV on a centre and 1 point on a share nine times in ten, but another choice of orbitals often changes a share by 10 to 60% of itself, and typically moves a centre by 0.1 eV, or by 0.3 for an early metal's d and 0.7 for a metal's p."}, "notes": ["Our DFT code projects the states on free atoms' orbitals, made orthogonal by Löwdin's method, and our own script averages over energy, so counts and shares are approximate.", "A shell's centre is the mean energy of the middle 80% of its filled states, over all its element's atoms, and its marks are the means around their 10% and 90% points. Its count includes its share of the bonds, so a formally empty shell has one too.", "In our tests against measurement (in arXiv:1505.05245 and arXiv:2007.11150), r²SCAN put the d states of Zn and Cd 1.6 to 3.2 eV too high.", "Energies are from the Fermi level, and states are counted down to −12 eV, or −17 for Ti 3d, Zn 3d, Sn 5s and Sn 5p. A shell may have gaps between its marks, so its centre is a mean and needn't be a level. Weight in a distant band can pull a mark far out, and the centre too.", "Densities of states are of both spins, and are converged to about 5%, except beside narrow peaks and in dips. Those at the Fermi level are averaged over about 0.1 eV, so beside a steep edge they take in its tail.", "The rest of the states lies in shells that aren't named, such as most elements' outer s, or in no orbital, as between the atoms. Most metals' empty p shells aren't projected on, so their neighbours' counts and shares take in part of that weight.", "These states are calculated without spin–orbit coupling, which would split Sn 5p."], "structure": {"cell": {"a": 4.409, "c": 6.314}, "sites": [["Ti", "1a", 0, 0, 0], ["Pd", "4i", 0, 0.5, 0.2415], ["Zn", "1b", 0, 0, 0.5], ["Zn", "1c", 0.5, 0.5, 0], ["Sn", "1d", 0.5, 0.5, 0.5]], "relaxed_in": "r²SCAN", "starting_structure": "a calculated one from the Open Quantum Materials Database"}, "values": {"filled_shells": {"Ti 3d": {"electrons_per_atom": 2.7, "centre_eV": -2.41, "lower_mark_eV": -5.1, "upper_mark_eV": -0.2}, "Pd 4d": {"electrons_per_atom": 9.4, "centre_eV": -3.64, "lower_mark_eV": -5.3, "upper_mark_eV": -2.2}, "Zn 3d": {"electrons_per_atom": 10.0, "centre_eV": -7.52, "lower_mark_eV": -7.7, "upper_mark_eV": -6.9}, "Sn 5s": {"electrons_per_atom": 1.4, "centre_eV": -8.47, "lower_mark_eV": -10.2, "upper_mark_eV": -2.5}, "Sn 5p": {"electrons_per_atom": 3.1, "centre_eV": -4.12, "lower_mark_eV": -7.2, "upper_mark_eV": -0.7}}, "states_at_the_fermi_level_per_eV_per_atom": 0.61, "mean_states_per_eV_per_atom_in_ranges_from_the_fermi_level": {"−1.5 to 0 eV": 0.43, "−0.3 to 0 eV": 0.65, "0 to 0.3 eV": 0.62, "0 to 1.5 eV": 0.69}, "shares_at_the_fermi_level_percent": {"Ti 3d": 38, "Pd 4d": 22, "Sn 5p": 7, "Sn 5s": 2, "the rest": 31}, "states_at_the_fermi_level_per_eV_per_atom_of_its_element": {"Ti 3d": 1.86, "Pd 4d": 0.27, "Zn 3d": 0.008, "Sn 5s": 0.09, "Sn 5p": 0.33}}, "ground_state": {"method": "r²SCAN", "program": "our DFT code", "energy_above_hull_meV_per_atom": 101, "magnetic_order": "none"}, "notes_on_the_results": {"notes": ["Within 1.5 eV of the Fermi level the density of states, per eV and atom and averaged over about 0.1 eV, is highest (1.06) at +1.30 eV. Within 1.5 eV of the Fermi level it is lowest (0.21) at −1.40 eV."]}, "run_times": {"this_property": ["Our DFT code, r²SCAN single point with density of states (8 atoms, 384 k-points, 2,475-point k-mesh for the density of states): 24 s on 16 vCPUs (Intel Xeon)."]}}